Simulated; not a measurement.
{"formula": "LaRhPdAs2", "space_group": "P4/nmm", "property": "relaxed structure and formation energy", "method": {"name": "r²SCAN", "program": "dft", "known_error": "On compounds other than oxides and halides in our tests, it missed measured formation enthalpies by 0.06 eV per atom and volumes by 1.6% on average. Its competing phases and elements may have used any of our builds. Put on one zero, their energies agreed within 0.13 meV per atom in nine of ten, but about one magnetic run in fifty ended in another state."}, "notes": ["A learned potential took the relaxation's first steps, and DFT finished it. No distortion of lower symmetry was looked for, except any that an order of spins or orbitals brings, so the crystal may be unstable against one.", "The hull is built from a list of measured and predicted phases of these elements, in the same method. Most of those were relaxed by a learned potential and then loosely by DFT, which in a few left the potential's cell as it was.", "In our tests the cohesive energies of 22 transition metals missed by 0.4 eV per atom on average, and a compound carries its elements' errors in proportion.", "The states at the Fermi level are averaged over about 0.1 eV.", "A label such as As1 counts that element's sites, in the structure's order.", "Our list of phases has no other structure of this formula, so none was compared."], "structure": {"origin_choice": 2, "cell": {"a": 4.401, "c": 9.869}, "sites": [["La", "2c", 0.25, 0.25, 0.2525], ["Rh", "2c", 0.25, 0.25, 0.6113], ["Pd", "2a", 0.75, 0.25, 0], ["As", "2b", 0.75, 0.25, 0.5], ["As", "2c", 0.25, 0.25, 0.8594]], "relaxed_in": "r²SCAN", "before_relaxation": {"source": "a calculated one from the Open Quantum Materials Database", "space_group": "P4/nmm", "origin_choice": 2, "cell": {"a": 4.418, "c": 9.948}, "sites": [["La", "2c", 0.25, 0.25, 0.2528], ["Rh", "2c", 0.25, 0.25, 0.6139], ["Pd", "2a", 0.75, 0.25, 0], ["As", "2b", 0.75, 0.25, 0.5], ["As", "2c", 0.25, 0.25, 0.8598]]}}, "values": {"formation_energy_eV_per_atom": -1.081, "energy_above_hull_meV_per_atom": 0, "cohesive_energy_eV_per_atom": 4.92, "band_gap_eV": 0.0, "states_at_fermi_level_per_eV_per_atom": 0.39, "unenhanced_sommerfeld_coefficient_mJ_per_K2_per_mol_of_atoms": 0.93, "density_g_per_cm3": 8.65, "volume_Å3_per_atom": 19.12, "magnetic_order": "none", "dimensions_of_bonding": 3, "is_polar": false, "nearest_neighbours_Å": {"Rh–As": 2.45, "Pd–As": 2.6, "La–As": 3.29}, "neighbours": {"La": "8 As (4 at 3.29 and 4 at 3.30 Å), 4 Pd at 3.32 Å and 5 Rh (4 at 3.39 and 1 at 3.54 Å) [1 more As at 3.88 Å]", "Rh": "5 As (1 at 2.45 and 4 at 2.46 Å) and 5 La (4 at 3.39 and 1 at 3.54 Å) [distorted RhAs₅ square pyramid]", "Pd": "4 As at 2.60 Å, 4 Pd at 3.11 Å and 4 La at 3.32 Å [PdAs₄ tetrahedron, angles 107 to 116°]", "As1": "4 Rh at 2.46 Å and 4 La at 3.29 Å", "As2": "1 Rh at 2.45 Å, 4 Pd at 2.60 Å and 4 La at 3.30 Å"}, "shortest_distances_of_other_pairs_Å": {"Rh–Rh": 3.81}, "lowest_mixture_of_other_formulas": [{"formula": "LaPdAs", "space_group": "P6_3/mmc", "share_of_atoms": 0.6, "formation_energy_eV_per_atom": -1.398, "structure_is_from": "the Materials Project"}, {"formula": "RhAs2", "space_group": "P2_1/c", "share_of_atoms": 0.2, "formation_energy_eV_per_atom": -0.568, "structure_is_from": "the Materials Project"}, {"formula": "Rh2As", "space_group": "Fm-3m", "share_of_atoms": 0.2, "formation_energy_eV_per_atom": -0.525, "structure_is_from": "the Materials Project"}], "energy_above_that_mixture_meV_per_atom": -24}, "notes_on_the_results": {"notes": ["Through its 8 As, La shares faces with 4 La and 5 Rh, edges with 4 La and 4 Pd, and corners with 4 La, 4 Rh and 8 Pd. Through its 5 As, Rh shares faces with 5 La, edges with 4 Rh, and corners with 4 La, 4 Rh (Rh–As–Rh 127°) and 4 Pd. Through its 4 As, Pd shares edges with 4 La and 4 Pd, and corners with 8 La, 4 Rh and 4 Pd (Pd–As–Pd 116°).", "The formation energy is relative to double hcp La, fcc Rh, fcc Pd (ferromagnetic in r²SCAN, unlike the real metal; the moments lower that metal by about 10 meV per Pd atom) and black As (not its usual form).", "The relaxed crystal is itself among the listed phases, one from OQMD.", "No lower state came from starting with parallel or opposed spins."]}, "run_times": {"relaxation_and_ground_state": ["The learned potential PET-MAD, first guess at the structure, which DFT may not use (10 atoms): 14 s on 4 vCPUs (AMD EPYC).", "r²SCAN single point, 7 runs (10 atoms): from 11 s (75 k-points, spin-polarised) to 35 s (256 k-points, spin-polarised, light settings) on 4 vCPUs (AMD EPYC), summing to 2.3 min.", "r²SCAN single point, 4 runs (20 atoms, 128 k-points, spin-polarised, light settings): 9 to 30 s each on 16 vCPUs (AMD EPYC), summing to 76 s.", "r²SCAN relaxation (10 atoms, 196 k-points, 5 steps): 20 s on 4 vCPUs (AMD EPYC).", "r²SCAN single point with band energies (10 atoms, 256 k-points, bands at 126 k-points): 12 s on 16 vCPUs (AMD EPYC).", "Together these used 35 vCPU-minutes."]}}